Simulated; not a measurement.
{"formula": "CaPdF6", "space_group": "R-3m", "property": "spin–orbit splittings at the band edges", "method": {"name": "r²SCAN with spin–orbit coupling", "program": "dft", "known_error": "In our tests on 11 semiconductors with no atom heavier than tellurium, r²SCAN's split-off energies were typically 5% under the measured ones (in Carrier and Wei, arXiv:cond-mat/0403409), while its gaps are usually too narrow, and its spin splittings have had only one test against measurement (Sakano et al., arXiv:1205.3005)."}, "notes": ["The bands, and so the gap, were made self-consistent with spin–orbit coupling, with no atom moved.", "The crystal has an inversion, which with time reversal keeps every level twofold, so no band's spins are split.", "Coordinates of k are in the reciprocal axes of the conventional cell.", "The remaining notes are on the crystal's structure and ground state.", "In our tests on compounds of Rh, Ir, Pd, Pt or Au with oxygen or a halogen, the gap in r²SCAN was typically 30 to 50% narrower than HSE06's, which may itself be too wide."], "caution": "The crystal's structure or ground state is in some doubt; see the notes after the results.", "structure": {"cell": {"a": 7.059, "c": 6.781}, "sites": [["Ca", "3a", 0, 0, 0], ["Pd", "3b", 0, 0, 0.5], ["F", "18h", 0.1202, 0.8798, 0.6795]], "relaxed_in": "r²SCAN", "starting_structure": "a calculated one from the Alexandria database"}, "values": {"r²SCAN_gap_without_the_coupling_eV": 2.38, "r²SCAN_gap_with_the_coupling_eV": 2.37, "valence_top_at": "zone-boundary point k = (0.5, 0.5, 0)", "conduction_bottom_at": "zone-boundary point k = (0, 1, 0.5)", "valence_spin_splitting_meV": 0, "valence_spin_splitting_coefficient_α_eV_Å": 0, "conduction_spin_splitting_meV": 0, "conduction_spin_splitting_coefficient_α_eV_Å": 0}, "ground_state": {"method": "r²SCAN", "program": "dft", "energy_above_hull_meV_per_atom": 48, "magnetic_order": "none"}, "notes_on_the_results": {"notes": ["Without the coupling, neither edge is a threefold level that lies clear of the other bands, so no split-off energy is given.", "The remaining notes are on the crystal's structure and ground state.", "The crystal lies 48 meV per atom above another structure of this formula, a measured one (COD 1537399) in space group R-3."]}, "run_times": {"this_property": ["r²SCAN+SOC single point with band energies (8 atoms, 100 k-points, with a search for the band edges over many further k-points): 9 s on 16 vCPUs (AMD EPYC)."]}}